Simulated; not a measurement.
{"series": "A free film of a compound in the phase polar orthorhombic (Pca2₁) with (111) faces, 5 layers of cations thick, at its crystal's own lattice, with 1 × (HF taken up) on each face of the cell", "what_changes": "the compound", "about": "These values are gathered from the members' own records, and the series may have further members that aren't given here. A pair of members is compared in the methods that have both. The methods disagree on it if two put it in opposite orders, each by more than any stated margin, and it's otherwise too close to tell if one is within that margin. Signs are counted likewise. A percentage is null where the mean size is within the margin. Agreement between methods doesn't show that they're right.", "quantities": [{"quantity": "the film's energy over the compound's usual crystal, against free HF at 0 K, in meV per cation", "methods_and_checks": ["Single points, in VASP unless another code is named, on r²SCAN+rVV10 structures that the learned potential PET-MAD searched, at 0 K with static nuclei. One-shot HSE06 is HSE06's energy and levels on r²SCAN+rVV10's orbitals, without self-consistency. It hasn't been checked against measurements. A search with twice the effort, from another seed, found a lower form, by over 0.02 J/m², in 3 of 34 films with an ending or moved ions that keep their phase. The largest gain was 0.09 J/m², or 8% of their mean surface energy. The records give the forms so found, but a film with no such start may have missed as much."], "members": [{"member": "HfO2", "note": "Its faces have over 11 μC/cm² of uncancelled charge.", "r²SCAN+rVV10": 308.0, "r²SCAN": 262.3, "PBEsol": 251.0, "LDA": 272.3, "one-shot HSE06": 248.5}, {"member": "ZrO2", "note": "A film that we count as having left this phase is 0.05 J/m² lower in r²SCAN+rVV10. Its faces have over 11 μC/cm² of uncancelled charge.", "r²SCAN+rVV10": 265.4, "r²SCAN": 222.7, "PBEsol": 218.2, "LDA": 235.6, "one-shot HSE06": 217.8}, {"member": "Hf0.5Zr0.5O2", "note": "Its faces have over 11 μC/cm² of uncancelled charge.", "r²SCAN+rVV10": 282.9, "r²SCAN": 238.9, "PBEsol": 230.5, "LDA": 248.4, "one-shot HSE06": 230.7}], "agreement": {"margin": 3.0, "all methods": {"on_each_member's_sign": {"agree": 3, "disagree": 0}, "on_each_pair's_order": {"agree": 3, "disagree": 0}}, "r²SCAN against r²SCAN+rVV10": {"on_each_member's_sign": {"agree": 3, "disagree": 0}, "on_each_pair's_order": {"agree": 3, "disagree": 0}, "mean_difference": -44.1, "mean_absolute_difference_as_percent_of_the_mean_size": 15.5, "mean_absolute_difference_in_changes_between_members_as_percent_of_their_mean_size": 7.0}, "PBEsol against r²SCAN+rVV10": {"on_each_member's_sign": {"agree": 3, "disagree": 0}, "on_each_pair's_order": {"agree": 3, "disagree": 0}, "mean_difference": -52.2, "mean_absolute_difference_as_percent_of_the_mean_size": 18.3, "mean_absolute_difference_in_changes_between_members_as_percent_of_their_mean_size": 23.0}, "LDA against r²SCAN+rVV10": {"on_each_member's_sign": {"agree": 3, "disagree": 0}, "on_each_pair's_order": {"agree": 3, "disagree": 0}, "mean_difference": -33.3, "mean_absolute_difference_as_percent_of_the_mean_size": 11.7, "mean_absolute_difference_in_changes_between_members_as_percent_of_their_mean_size": 13.8}, "one-shot HSE06 against r²SCAN+rVV10": {"on_each_member's_sign": {"agree": 3, "disagree": 0}, "on_each_pair's_order": {"agree": 3, "disagree": 0}, "mean_difference": -53.1, "mean_absolute_difference_as_percent_of_the_mean_size": 18.6, "mean_absolute_difference_in_changes_between_members_as_percent_of_their_mean_size": 27.9}}}, {"quantity": "the film's gap, in eV", "methods_and_checks": ["Single points, in VASP unless another code is named, on r²SCAN+rVV10 structures that the learned potential PET-MAD searched, at 0 K with static nuclei. One-shot HSE06 is HSE06's energy and levels on r²SCAN+rVV10's orbitals, without self-consistency. The crystals' ionisation energies in HSE06, one-shot or self-consistent, against 9 from photoemission on oxides and GaN: 7% off on average (our mark is 10%), and 3 are too large in size; the changes between them are 71% off (mark 50%), and 24 of 27 go the right way. This missed our marks. A search with twice the effort, from another seed, found a lower form, by over 0.02 J/m², in 3 of 34 films with an ending or moved ions that keep their phase. The largest gain was 0.09 J/m², or 8% of their mean surface energy. The records give the forms so found, but a film with no such start may have missed as much. With hydrogen on the faces, the levels depend on which of several nearly tied arrangements is lowest. In 33 of our first 94 watered films with several forms, those within 0.1 eV of each other differed by over 0.5 eV in the vacuum's step, and by up to 1.9 eV, or 30% of an ionisation energy. One-shot gaps are wider than self-consistent ones by 10% in TiO2, 32% in CeO2, and within 5% of them in our other compounds that had both."], "members": [{"member": "HfO2", "note": "Its faces have over 11 μC/cm² of uncancelled charge.", "r²SCAN+rVV10": 3.06, "one-shot HSE06": 4.3}, {"member": "ZrO2", "note": "A film that we count as having left this phase is 0.05 J/m² lower in r²SCAN+rVV10. Its faces have over 11 μC/cm² of uncancelled charge.", "r²SCAN+rVV10": 3.35, "one-shot HSE06": 4.56}, {"member": "Hf0.5Zr0.5O2", "note": "Its faces have over 11 μC/cm² of uncancelled charge.", "r²SCAN+rVV10": 3.25, "one-shot HSE06": 4.48}], "agreement": {"margin": 0.05, "one-shot HSE06 against r²SCAN+rVV10": {"on_each_member's_sign": {"agree": 3, "disagree": 0}, "on_each_pair's_order": {"agree": 3, "disagree": 0}, "mean_difference": 1.23, "mean_absolute_difference_as_percent_of_the_mean_size": 38.1, "mean_absolute_difference_in_changes_between_members_as_percent_of_their_mean_size": 10.3}}}, {"quantity": "the energy of the change from the bare film, against free HF at 0 K, in eV for each (HF taken up)", "methods_and_checks": ["Single points, in VASP unless another code is named, on r²SCAN+rVV10 structures that the learned potential PET-MAD searched, at 0 K with static nuclei. One-shot HSE06 is HSE06's energy and levels on r²SCAN+rVV10's orbitals, without self-consistency. It hasn't been checked against measurements. A search with twice the effort, from another seed, found a lower form, by over 0.02 J/m², in 3 of 34 films with an ending or moved ions that keep their phase. The largest gain was 0.09 J/m², or 8% of their mean surface energy. The records give the forms so found, but a film with no such start may have missed as much."], "members": [{"member": "HfO2", "note": "Its faces have over 11 μC/cm² of uncancelled charge.", "r²SCAN+rVV10": -2.311, "r²SCAN": -2.204, "PBEsol": -2.077, "LDA": -2.441, "one-shot HSE06": -2.037}, {"member": "ZrO2", "note": "A film that we count as having left this phase is 0.05 J/m² lower in r²SCAN+rVV10. Its faces have over 11 μC/cm² of uncancelled charge.", "r²SCAN+rVV10": -2.232, "r²SCAN": -2.124, "PBEsol": -2.028, "LDA": -2.426, "one-shot HSE06": -2.003}, {"member": "Hf0.5Zr0.5O2", "note": "Its faces have over 11 μC/cm² of uncancelled charge.", "r²SCAN+rVV10": -2.268, "r²SCAN": -2.162, "PBEsol": -2.072, "LDA": -2.454, "one-shot HSE06": -2.023}], "agreement": {"margin": 0.03, "all methods": {"on_each_member's_sign": {"agree": 3, "disagree": 0}, "on_each_pair's_order": {"agree": 0, "disagree": 0, "too_close_to_tell": 3}}, "r²SCAN against r²SCAN+rVV10": {"on_each_member's_sign": {"agree": 3, "disagree": 0}, "on_each_pair's_order": {"agree": 3, "disagree": 0}, "mean_difference": 0.107, "mean_absolute_difference_as_percent_of_the_mean_size": 4.7, "mean_absolute_difference_in_changes_between_members_as_percent_of_their_mean_size": 2.5}, "PBEsol against r²SCAN+rVV10": {"on_each_member's_sign": {"agree": 3, "disagree": 0}, "on_each_pair's_order": {"agree": 2, "disagree": 0, "too_close_to_tell": 1}, "mean_difference": 0.211, "mean_absolute_difference_as_percent_of_the_mean_size": 9.3, "mean_absolute_difference_in_changes_between_members_as_percent_of_their_mean_size": 48.1}, "LDA against r²SCAN+rVV10": {"on_each_member's_sign": {"agree": 3, "disagree": 0}, "on_each_pair's_order": {"agree": 0, "disagree": 0, "too_close_to_tell": 3}, "mean_difference": -0.17, "mean_absolute_difference_as_percent_of_the_mean_size": 7.5, "mean_absolute_difference_in_changes_between_members_as_percent_of_their_mean_size": 81.0}, "one-shot HSE06 against r²SCAN+rVV10": {"on_each_member's_sign": {"agree": 3, "disagree": 0}, "on_each_pair's_order": {"agree": 1, "disagree": 0, "too_close_to_tell": 2}, "mean_difference": 0.249, "mean_absolute_difference_as_percent_of_the_mean_size": 11.0, "mean_absolute_difference_in_changes_between_members_as_percent_of_their_mean_size": 57.0}}}, {"quantity": "the vacuum's level beside the polarisation's negative face, over that beside its positive one, in eV", "methods_and_checks": ["Single points, in VASP unless another code is named, on r²SCAN+rVV10 structures that the learned potential PET-MAD searched, at 0 K with static nuclei. One-shot HSE06 is HSE06's energy and levels on r²SCAN+rVV10's orbitals, without self-consistency. It hasn't been checked against measurements. A search with twice the effort, from another seed, found a lower form, by over 0.02 J/m², in 3 of 34 films with an ending or moved ions that keep their phase. The largest gain was 0.09 J/m², or 8% of their mean surface energy. The records give the forms so found, but a film with no such start may have missed as much. With hydrogen on the faces, the levels depend on which of several nearly tied arrangements is lowest. In 33 of our first 94 watered films with several forms, those within 0.1 eV of each other differed by over 0.5 eV in the vacuum's step, and by up to 1.9 eV, or 30% of an ionisation energy."], "members": [{"member": "HfO2", "note": "Its faces have over 11 μC/cm² of uncancelled charge.", "r²SCAN+rVV10": 2.2, "r²SCAN": 2.2, "PBEsol": 1.99, "LDA": 1.97}, {"member": "ZrO2", "note": "A film that we count as having left this phase is 0.05 J/m² lower in r²SCAN+rVV10. Its faces have over 11 μC/cm² of uncancelled charge.", "r²SCAN+rVV10": 1.29, "r²SCAN": 1.29, "PBEsol": 1.17, "LDA": 1.18}, {"member": "Hf0.5Zr0.5O2", "note": "Its faces have over 11 μC/cm² of uncancelled charge.", "r²SCAN+rVV10": 1.5, "r²SCAN": 1.51, "PBEsol": 1.36, "LDA": 1.37}], "agreement": {"margin": 0.05, "all methods": {"on_each_member's_sign": {"agree": 3, "disagree": 0}, "on_each_pair's_order": {"agree": 3, "disagree": 0}}, "r²SCAN against r²SCAN+rVV10": {"on_each_member's_sign": {"agree": 3, "disagree": 0}, "on_each_pair's_order": {"agree": 3, "disagree": 0}, "mean_difference": 0.00333, "mean_absolute_difference_as_percent_of_the_mean_size": 0.2, "mean_absolute_difference_in_changes_between_members_as_percent_of_their_mean_size": 1.1}, "PBEsol against r²SCAN+rVV10": {"on_each_member's_sign": {"agree": 3, "disagree": 0}, "on_each_pair's_order": {"agree": 3, "disagree": 0}, "mean_difference": -0.157, "mean_absolute_difference_as_percent_of_the_mean_size": 9.4, "mean_absolute_difference_in_changes_between_members_as_percent_of_their_mean_size": 9.9}, "LDA against r²SCAN+rVV10": {"on_each_member's_sign": {"agree": 3, "disagree": 0}, "on_each_pair's_order": {"agree": 3, "disagree": 0}, "mean_difference": -0.157, "mean_absolute_difference_as_percent_of_the_mean_size": 9.4, "mean_absolute_difference_in_changes_between_members_as_percent_of_their_mean_size": 13.2}}}, {"quantity": "the polar shift in the film's middle, as a percentage of the crystal's", "methods_and_checks": ["Single points, in VASP unless another code is named, on r²SCAN+rVV10 structures that the learned potential PET-MAD searched, at 0 K with static nuclei. One-shot HSE06 is HSE06's energy and levels on r²SCAN+rVV10's orbitals, without self-consistency. It hasn't been checked against measurements. A search with twice the effort, from another seed, found a lower form, by over 0.02 J/m², in 3 of 34 films with an ending or moved ions that keep their phase. The largest gain was 0.09 J/m², or 8% of their mean surface energy. The records give the forms so found, but a film with no such start may have missed as much. With hydrogen on the faces, the levels depend on which of several nearly tied arrangements is lowest. In 33 of our first 94 watered films with several forms, those within 0.1 eV of each other differed by over 0.5 eV in the vacuum's step, and by up to 1.9 eV, or 30% of an ionisation energy."], "members": [{"member": "HfO2", "note": "Its faces have over 11 μC/cm² of uncancelled charge.", "r²SCAN+rVV10": 72.0}, {"member": "ZrO2", "note": "A film that we count as having left this phase is 0.05 J/m² lower in r²SCAN+rVV10. Its faces have over 11 μC/cm² of uncancelled charge.", "r²SCAN+rVV10": 64.0}, {"member": "Hf0.5Zr0.5O2", "note": "Its faces have over 11 μC/cm² of uncancelled charge.", "r²SCAN+rVV10": 71.0}]}]}